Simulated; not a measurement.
{"title": "Selective deposition: HfCl₄ [hafnium tetrachloride] on a layer of the inhibitor BuPO₃H₂ [butylphosphonic acid] on amorphous TiO₂ with 4.1 OH per nm²", "layer": {"each_molecule_binds_by": "BuPO₃H₂ + OH* → PC₄H₁₀O₃* + H₂O", "molecules_in_the_full_cell": 5, "molecules_per_nm2": 3.4, "note": "The layer is taken as given here, whether or not it would form and last at a process's temperature. Its groups differ in their H atoms, and by their shortest bonds the cell has 3 PC₄H₁₀O₃, 1 PC₄H₁₁O₃ and 1 PC₄H₉O₃."}, "notation": "A star marks what is bound to the surface, and an inhibitor's group is written as its formula in square brackets.", "series": [{"series": "Selective deposition: HfCl₄ [hafnium tetrachloride] on a layer of BuPO₃H₂ [butylphosphonic acid] on each surface", "what_changes": "the surface"}, {"series": "Selective deposition: each precursor on a layer of BuPO₃H₂ [butylphosphonic acid] on amorphous TiO₂ with 4.1 OH per nm²", "what_changes": "the precursor"}, {"series": "Selective deposition: HfCl₄ [hafnium tetrachloride] on a layer of each inhibitor on amorphous TiO₂ with 4.1 OH per nm²", "what_changes": "the inhibitor"}], "method": {"slab": "The slab is a free film of fixed area, which a learned potential quenched from the melt and r²SCAN+rVV10 relaxed. Its lower part is held, and its back is bare. r²SCAN+rVV10 chose the places of three split water molecules on top, and found none of the potential's annealed forms lower. Learned potentials proposed the layer's packing. For this record DFT relaxed all but the 47 held atoms of the slab's 197 (Ti₃₆P₅C₂₀H₅₁O₈₅), in a periodic cell of 13.00 by 13.00 Å at 120° (1.46 nm²) that is 32.5 Å high. Those atoms and that height are the full layer's.", "dft": "Plane-wave PAW DFT, with a cutoff of 540 eV (around which the plane waves fade out), the Γ point alone, Gaussian smearing of 0.01 eV and a dipole correction. Each gas is one molecule in a box, at the same cutoff. Structures were converged on r²SCAN+rVV10's own forces, to 0.05 eV/Å, or at worst 0.1, unless a doubt says otherwise, by our optimiser, in which a learned potential only chooses the next point. Each energy is then a single point with a search for lower electronic states, magnetic ones included. The values in HSE06-D3(BJ), optB88-vdW, rev-vdW-DF2 and ωB97M-V are such single points on r²SCAN+rVV10's structures, and not those methods' own minima or saddles.", "search": "The structures were proposed by the potential PET-MAD (PET-MAD-S 1.6, learned from r²SCAN without spin), with D3(BJ) added. For binding, the whole precursor was dropped on the layer from up to 28 starts, and the lowest were briefly annealed with the layer. A reaction's own start counts as bound too, unless the potential's way in to it has a hump that would hinder it. A lower start behind such a hump is noted, or listed as a reaction if it binds by over 1.8 eV. Each search's energies count from the lowest, in DFT, of a few forms of the layer alone, among them any lower one that it had itself made. These reactions were searched, unless a note says otherwise: the sort that is fastest on the clean face and up to two others, at the roomiest places that the layer leaves, and the likeliest of a few sorts of attack on the inhibitor. For each, the precursor was lowered into the layer from up to 28 starts, held with its bonds half made, and annealed. The lowest structures were climbed to saddles, or scanned along those bonds. Where the top was low, the precursor was also drawn back out by stages, to look for a higher point on its way in. DFT then converged the best path's top and its products, but didn't follow the path between them. A saddle has a negative curvature in DFT along the reacting bonds, and may have soft unstable motions besides. Where none was reached, the top is a structure that springs held, without the springs' energy, which can lie above or below the true saddle. Where the way in has a top too, the values are for the one whose free energy at 500 K is estimated to be higher, and each rate takes whichever is higher by its own method and temperature. A second learned potential also annealed some of the best structures, and its structure is used where DFT found that clearly lower. A lower pose or path, or another reaction altogether, may exist.", "states": "All of these are r²SCAN+rVV10's, unless a key names another method. An atom's number is its place in the cell, and a bonded neighbour is any atom within about 1.3 times the sum of the covalent radii, which at a saddle can be a mere contact. Energies count from the surface before the step, with any arriving gas far away. A slab's gap and edges are those of the whole thin slab at its k-points, surface states and underside included, so they aren't the material's own. The dipole is the whole cell's, and is positive where its positive end is on top. The room above a site is the mean distance to the inhibitors' nearest heavy atom from points 1.5, 3 and 4.5 Å above it, each counted up to 6 Å. Positions are those of the precursor and the atoms that hold it, with the vacuum along +z.", "rates": "Rates are by transition-state theory, from each named method's energies on r²SCAN+rVV10's structures, with a value for each temperature. The spread is the range of the methods' logarithms. rev-vdW-DF2 and optB88-vdW are close kin, so their agreement shows little. Gases are ideal, with their translation, rigid rotation, symmetry number and spin. Calculated vibrations are r²SCAN+rVV10's harmonic ones, of the whole molecule and of the surface's light atoms that it engages. A small imaginary one counts as real, and any under 50 cm⁻¹ is raised to that. Vibrations from the clean face are r²SCAN+rVV10's harmonic ones for the same sort of state without the inhibitor, so they leave out any entropy that crowding takes. Estimated vibrations come from a rule of ours, which turns a gas's rigid motions into soft vibrations and is fitted to calculated ones, so their prefactors are only typical ones. On 919 calculated states, most of them outside that fit, it misses the free energy's thermal part by 12% on average (about 13-fold in a rate at 280 °C), and by far more with bulky ligands, so it's shifted to match a like calculated state where there is one. Every site is taken to cover 0.2 nm², to match the calculated one, to ignore its neighbours and to trap each molecule that strikes it while it's empty. Desorption follows from that by detailed balance. “At once” marks a constant over kT/h, about 10¹³ s⁻¹, where this theory fails and no spread is given. A reaction's rate is how fast an unreacted site is converted for good, if that were its only reaction. A product can fall back until its by-product leaves, or until a further step uses it up, which is assumed to take a second. Only the time that a site spends unreacted is counted, so a rate can exceed that step's. The rate includes the wait for a molecule, so it can't exceed the collisions, and methods that all reach that limit may still differ on the barrier. Tunnelling, other conformers and a weakly bound molecule's free gliding are left out, so the spread isn't the whole error. These are single steps on an ideal face, and not rates of growth."}, "known_errors": ["This method's transition states missed our check against measurements: r²SCAN+rVV10 put 18 of 19, mostly of small molecules on silicon and metals, lower against the gas than experiments do, and was off by 0.38 eV on average (76% of their mean size, or 3.7 decades in a rate at 250 °C), and rev-vdW-DF2 by 0.30 eV (59%). A second check judged r²SCAN+rVV10's mean errors by pass marks that we fixed beforehand. Its measurements are mostly of small molecules, and its desorptions mostly of weakly bound ones, near 200 K. The 55 free-energy barriers to desorption from metals were 22% off, mostly too high, which passes, but is no better than guessing one value for all (rev-vdW-DF2 was 30% off, mostly too low, and misses). Without Au and Ag r²SCAN+rVV10's error is 32%, which would miss. The 31 on bare oxides and graphite were 18% off, which passes (rev-vdW-DF2 was 29% off, and misses). The 20 prefactors of desorption were 1.5 decades off, mostly too high, which only just passes, but is no better than guessing one value for all. The 16 free-energy barriers to a first reaction on metals were 26% off, mostly too low, which misses (rev-vdW-DF2 was 26% off, mostly too low, and misses). The 14 free-energy barriers to a layer's decomposition on metals were 51% off, mostly too high, which misses, and is no better than guessing one value for all (rev-vdW-DF2 was 50% off, and misses). The worst was four times too high, in a perfect layer that left its fragments no free site, and 3 more layers gave no value. The 10 chances that a precursor reacts at a collision were 4.2 decades off, too high in 8, which misses, and is no better than guessing one value for all (rev-vdW-DF2 was 4.0 decades off, too high in 8, and misses). About half of those references are our estimates from the dose that saturates a face, whereas the calculation is for its best site. The 12 chances that H₂ or CH₄ reacts at a collision with a metal were 1.6 decades off, too high in 12, which passes (rev-vdW-DF2 was 1.0 decades off, too high in 10, and passes). The 43 full layers' densities were 27% off, which misses. On metals the outcome was right for 42 of 43 molecules that react on heating, and 18 of 27 that leave whole, which misses. Another 5 of its slowest cases hadn't ended. No rate was checked for a precursor of Mo, Ru or Hf, on a native oxide, or for any precursor on a layer.", "The layer is one packing in a small periodic cell, on an ideal slab, and a missing molecule repeats in every cell. A real layer has a range of gaps, and boundaries and dirt, and can spread aside to make room. A co-reactant can also change it, as by hydrolysing a silane's remaining ligands. So these numbers don't say whether a real film grows. No barrier in a layer has been checked against a measurement.", "Forty cases on layers were searched again, from another seed and with twice the effort. In r²SCAN+rVV10, 76 bound states moved by 0.06 eV on average (5% of the binding), and three were lower by 0.2 to 0.9 eV. 126 reactions' tops moved by 0.15 eV (13% of their mean distance from the gas's level): 12 were lower by 0.2 to 1.3 eV, and 14 higher by 0.2 to 1.0. So the fastest rate at 250 °C moved over a hundredfold on 17 of 75 faces. Both searches share their potentials and their rules for sites, and can miss the same path.", "Outside the rates, energies are electronic ones, extrapolated to no smearing, with no zero-point, thermal or entropy terms and no spin–orbit coupling. They hold for this slab and coverage, and the slab's size wasn't varied for this case.", "These are calculated steps on ideal slabs, and no forecast of whether or where a film grows, even where the methods agree. A rule that we built on such steps called 22 of 50 published cases of selective deposition rightly (44%), where always saying “no selectivity” gets 25."], "on_the_full_layer": {"the_layer_alone": {"room_above_the_roomiest_site_Å": 3.1, "gap_eV": {"r²SCAN+rVV10": 3.12, "HSE06-D3(BJ)": 4.33}, "band_edges_from_the_vacuum_eV": {"r²SCAN+rVV10": {"highest_filled": -6.99, "lowest_empty": -3.87}, "HSE06-D3(BJ)": {"highest_filled": -7.73, "lowest_empty": -3.4}}, "dipole_e_Å": 0.9}, "binding": {"value": {"quantity": "adsorption energy of the whole precursor, which is negative where it binds", "eV": {"r²SCAN+rVV10": -1.61, "HSE06-D3(BJ)": -1.67, "optB88-vdW": -1.57, "rev-vdW-DF2": -1.29, "ωB97M-V": -1.8}, "agreement": "The slab's 5 methods with dispersion agree on the sign, and span 0.51 eV, or 32% of r²SCAN+rVV10's value."}, "held_by": "bonding of its Hf to an inhibitor's O and hydrogen bonding of its Cl to an inhibitor's H", "shortest_distances_Å": {"its Cl to an inhibitor's H": 1.93, "its Hf to an inhibitor's O": 2.1}, "height_of_its_Hf_above_the_undisturbed_layer's_highest_heavy_atom_Å": -1.6, "bader_charge_of_the_bound_molecule_e": -0.07}, "reactions": [{"sort": "exchange of its Cl with the face's O–H", "equation": "O–H* + HfCl₄ → O–HfCl₃* + HCl"}, {"sort": "an attack at the inhibitor's own O–H", "equation": "[C₄H₁₀O₃P]H* + HfCl₄ → [C₄H₁₀O₃P]HfCl₃* + HCl", "outcome": "DFT converged a saddle. On the way in between the inhibitors, the potential found no hump that lay above both its own top of the reaction and a level 1.1 eV under the gas.", "doubts": ["Some of these results are doubtful; see the notes after them."], "values": [{"quantity": "energy of the saddle, from the layer and the gas apart", "eV": {"r²SCAN+rVV10": -0.74, "HSE06-D3(BJ)": -0.77, "optB88-vdW": -0.75, "rev-vdW-DF2": -0.47, "ωB97M-V": -0.9}, "agreement": "The slab's 5 methods with dispersion agree on the sign, and span 0.43 eV, or 58% of r²SCAN+rVV10's value."}, {"quantity": "barrier, from the bound precursor to the saddle", "eV": {"r²SCAN+rVV10": 0.87, "HSE06-D3(BJ)": 0.9, "optB88-vdW": 0.82, "rev-vdW-DF2": 0.82, "ωB97M-V": 0.9}, "agreement": "The slab's 5 methods with dispersion span 0.08 eV, or 9% of r²SCAN+rVV10's value."}, {"quantity": "reaction energy with its last product in the gas, from the layer and the gas apart", "eV": {"r²SCAN+rVV10": -0.71, "HSE06-D3(BJ)": -0.86, "optB88-vdW": -0.79, "rev-vdW-DF2": -0.55, "ωB97M-V": -0.98}, "agreement": "The slab's 5 methods with dispersion agree on the sign, and span 0.43 eV, or 61% of r²SCAN+rVV10's value."}], "states": [{"state": "the reaction's top", "energy_eV": -0.74, "lengths_Å": {"H125–Cl199": 1.43, "Hf198–O151": 2.17, "O151–H125": 1.4, "Hf198–Cl199": 2.7}, "height_of_its_Hf_above_the_undisturbed_layer's_highest_heavy_atom_Å": -1.7, "bonded_neighbours_Å": {"H125": "Cl199 1.43", "O151": "P148 1.57, Hf198 2.17", "Hf198": "O133 2.10, O151 2.17, Cl202 2.34, Cl201 2.36, Cl200 2.38, Cl199 2.70", "Cl199": "H125 1.43, Hf198 2.70"}, "bader_charges_e": {"H125": 0.49, "O151": -1.49, "Hf198": 2.57, "Cl199": -0.52}, "gap_eV": {"r²SCAN+rVV10": 2.71, "HSE06-D3(BJ)": 3.75}, "dipole_e_Å": 0.09}, {"state": "the surface without what leaves", "energy_eV": -0.71, "lengths_Å": {"Hf198–O151": 1.98}, "height_of_its_Hf_above_the_undisturbed_layer's_highest_heavy_atom_Å": -1.8, "bonded_neighbours_Å": {"O151": "P148 1.55, Hf198 1.98", "Hf198": "O151 1.98, O133 2.10, Cl202 2.34, Cl201 2.37, Cl200 2.38"}, "bader_charges_e": {"O151": -1.5, "Hf198": 2.58}, "gap_eV": {"r²SCAN+rVV10": 2.87, "HSE06-D3(BJ)": 3.93}, "dipole_e_Å": 0.23}], "positions_Å": {"the reaction's top": "H125 0.28 6.10 19.90; O133 3.15 5.27 19.47; P148 0.01 4.97 17.47; O151 0.51 5.10 18.95; Hf198 1.69 4.22 20.55; Cl199 0.50 6.55 21.23; Cl200 -0.31 3.19 21.33; Cl201 2.45 2.20 19.60; Cl202 2.91 4.35 22.54"}, "notes_on_the_results": {"doubts": ["Its saddle wasn't followed down to the reactants and the products.", "In the learned potential its products didn't keep the equation's bonds while they lay together on the surface, so only their energy apart is given."]}}], "not_searched": ["The clean face's reaction HfCl₄ → HfCl₃* + Cl* wasn't searched here."], "rates": {"celsius": [150, 250, 350], "gas_pressure_Pa": 10, "log10_collisions_with_a_site_per_second": [4.2, 4.1, 4.1], "the_whole_molecule": {"vibrations": "estimated", "entropy_of_adsorption_J_per_mol_K_at_250_C_and_1_bar": -182, "desorption": {"log10_prefactor_per_second_at_250_C": 17.4, "arrhenius_activation_energy_eV_at_250_C": {"r²SCAN+rVV10": 1.67, "rev-vdW-DF2": 1.35, "optB88-vdW": 1.64, "HSE06-D3(BJ)": 1.73, "ωB97M-V": 1.86}, "log10_rate_constant_per_second": {"r²SCAN+rVV10": [-2.5, 1.3, 3.9], "rev-vdW-DF2": [1.3, 4.4, 6.5], "optB88-vdW": [-2.1, 1.6, 4.2], "HSE06-D3(BJ)": [-3.3, 0.7, 3.4], "ωB97M-V": [-4.8, -0.5, 2.3], "spread": [6.1, 4.9, 4.2]}}, "log10_share_of_sites_taken_if_it_did_not_react": {"r²SCAN+rVV10": [0.0, 0.0, -0.2], "rev-vdW-DF2": [0.0, -0.5, -2.4], "optB88-vdW": [0.0, 0.0, -0.3], "HSE06-D3(BJ)": [0.0, 0.0, -0.1], "ωB97M-V": [0.0, 0.0, 0.0], "spread": [0.0, 0.5, 2.4]}}, "reactions": [{"equation": "O–H* + HfCl₄ → O–HfCl₃* + HCl"}, {"equation": "[C₄H₁₀O₃P]H* + HfCl₄ → [C₄H₁₀O₃P]HfCl₃* + HCl, where the inhibitor's group is in square brackets", "vibrations": "calculated and estimated", "over_its_transition_state_from_the_bound_molecule": {"log10_prefactor_per_second_at_250_C": 13.1, "arrhenius_activation_energy_eV_at_250_C": {"r²SCAN+rVV10": 0.91, "rev-vdW-DF2": 0.87, "optB88-vdW": 0.87, "HSE06-D3(BJ)": 0.94, "ωB97M-V": 0.94}, "log10_rate_constant_per_second": {"r²SCAN+rVV10": [2.2, 4.3, 5.7], "rev-vdW-DF2": [2.8, 4.8, 6.1], "optB88-vdW": [2.8, 4.7, 6.1], "HSE06-D3(BJ)": [1.9, 4.0, 5.5], "ωB97M-V": [1.9, 4.0, 5.5], "spread": [0.9, 0.8, 0.6]}}, "log10_chance_that_a_colliding_molecule_reacts_before_it_leaves": {"r²SCAN+rVV10": [0.0, 0.0, 0.0], "rev-vdW-DF2": [0.0, -0.2, -0.5], "optB88-vdW": [0.0, 0.0, 0.0], "HSE06-D3(BJ)": [0.0, 0.0, 0.0], "ωB97M-V": [0.0, 0.0, 0.0], "spread": [0.0, 0.2, 0.5]}, "log10_rate_per_site_per_second_if_it_were_the_only_reaction": {"r²SCAN+rVV10": [2.2, 3.9, 4.1], "rev-vdW-DF2": [2.8, 3.9, 3.6], "optB88-vdW": [2.8, 4.0, 4.1], "HSE06-D3(BJ)": [1.9, 3.8, 4.1], "ωB97M-V": [1.9, 3.8, 4.1], "spread": [0.9, 0.2, 0.5]}}]}}, "on_the_layer_with_one_molecule_missing": {"the_layer_alone": {"room_above_the_roomiest_site_Å": 3.2, "gap_eV": {"r²SCAN+rVV10": 3.13, "HSE06-D3(BJ)": 4.3}, "band_edges_from_the_vacuum_eV": {"r²SCAN+rVV10": {"highest_filled": -7.17, "lowest_empty": -4.05}, "HSE06-D3(BJ)": {"highest_filled": -7.91, "lowest_empty": -3.61}}, "dipole_e_Å": 0.76}, "binding": {"value": {"quantity": "adsorption energy of the whole precursor, which is negative where it binds", "eV": {"r²SCAN+rVV10": -1.36, "HSE06-D3(BJ)": -1.44, "optB88-vdW": -1.38, "rev-vdW-DF2": -1.17, "ωB97M-V": -1.46}, "agreement": "The slab's 5 methods with dispersion agree on the sign, and span 0.29 eV, or 21% of r²SCAN+rVV10's value."}, "held_by": "bonding of its Hf to an inhibitor's O and hydrogen bonding of its Cl to an inhibitor's H", "shortest_distances_Å": {"its Cl to an inhibitor's H": 2.14, "its Hf to an inhibitor's O": 2.1}, "height_of_its_Hf_above_the_undisturbed_layer's_highest_heavy_atom_Å": 1.6, "bader_charge_of_the_bound_molecule_e": -0.06, "notes_on_the_results": {"doubts": ["The precursor binds less strongly here than on the full layer. That layer's pose was tried here too, less the missing molecule, and did worse than there.", "The search met a form of the layer that lies 0.29 eV below the one that it was given, and its energies count from that."]}}, "reactions": [{"sort": "exchange of its Cl with the face's O–H", "equation": "O–H* + HfCl₄ → O–HfCl₃* + HCl"}, {"sort": "an attack at the inhibitor's own O–H", "equation": "[C₄H₁₀O₃P]H* + HfCl₄ → [C₄H₁₀O₃P]HfCl₃* + HCl"}], "not_searched": ["The clean face's reaction HfCl₄ → HfCl₃* + Cl* wasn't searched here."], "rates": {"celsius": [150, 250, 350], "gas_pressure_Pa": 10, "log10_collisions_with_a_site_per_second": [4.2, 4.1, 4.1], "the_whole_molecule": {"vibrations": "estimated", "entropy_of_adsorption_J_per_mol_K_at_250_C_and_1_bar": -179, "desorption": {"log10_prefactor_per_second_at_250_C": 17.2, "arrhenius_activation_energy_eV_at_250_C": {"r²SCAN+rVV10": 1.35, "rev-vdW-DF2": 1.16, "optB88-vdW": 1.37, "HSE06-D3(BJ)": 1.43, "ωB97M-V": 1.45}, "log10_rate_constant_per_second": {"r²SCAN+rVV10": [1.1, 4.2, 6.3], "rev-vdW-DF2": [3.3, 6.0, 7.8], "optB88-vdW": [0.8, 4.0, 6.1], "HSE06-D3(BJ)": [0.2, 3.4, 5.6], "ωB97M-V": [-0.1, 3.2, 5.5], "spread": [3.4, 2.8, 2.3]}}, "log10_share_of_sites_taken_if_it_did_not_react": {"r²SCAN+rVV10": [0.0, -0.4, -2.2], "rev-vdW-DF2": [-0.1, -1.9, -3.7], "optB88-vdW": [0.0, -0.2, -2.0], "HSE06-D3(BJ)": [0.0, -0.1, -1.6], "ωB97M-V": [0.0, -0.1, -1.4], "spread": [0.1, 1.8, 2.3]}}, "reactions": [{"equation": "O–H* + HfCl₄ → O–HfCl₃* + HCl"}, {"equation": "[C₄H₁₀O₃P]H* + HfCl₄ → [C₄H₁₀O₃P]HfCl₃* + HCl, where the inhibitor's group is in square brackets", "vibrations": "calculated and estimated", "over_its_transition_state_from_the_bound_molecule": {"log10_prefactor_per_second_at_250_C": 13.1, "arrhenius_activation_energy_eV_at_250_C": {"r²SCAN+rVV10": 0.71, "rev-vdW-DF2": 0.64, "optB88-vdW": 0.67, "HSE06-D3(BJ)": 0.67, "ωB97M-V": 0.73}, "log10_rate_constant_per_second": {"r²SCAN+rVV10": [4.6, 6.2, 7.4], "rev-vdW-DF2": [5.5, 6.9, 7.9], "optB88-vdW": [5.2, 6.7, 7.7], "HSE06-D3(BJ)": [5.1, 6.6, 7.7], "ωB97M-V": [4.4, 6.1, 7.2], "spread": [1.1, 0.8, 0.7]}}, "log10_reverse_rate_constant_per_second": {"r²SCAN+rVV10": [11.5, 11.8, 12.0], "rev-vdW-DF2": [11.3, 11.6, 11.9], "optB88-vdW": [11.1, 11.5, 11.7], "HSE06-D3(BJ)": [11.4, 11.7, 12.0], "ωB97M-V": [10.9, 11.3, 11.6], "spread": [0.6, 0.5, 0.4]}, "log10_chance_that_a_colliding_molecule_reacts_before_it_leaves": {"r²SCAN+rVV10": [0.0, 0.0, 0.0], "rev-vdW-DF2": [0.0, 0.0, -0.2], "optB88-vdW": [0.0, 0.0, 0.0], "HSE06-D3(BJ)": [0.0, 0.0, 0.0], "ωB97M-V": [0.0, 0.0, 0.0], "spread": [0.0, 0.0, 0.2]}, "log10_rate_per_site_per_second_if_it_were_the_only_reaction": {"r²SCAN+rVV10": [4.0, 4.1, 4.0], "rev-vdW-DF2": [4.1, 4.1, 3.8], "optB88-vdW": [4.1, 4.1, 4.1], "HSE06-D3(BJ)": [4.1, 4.1, 4.1], "ωB97M-V": [4.0, 4.1, 4.1], "spread": [0.1, 0.0, 0.3]}}]}}, "notes_on_the_results": {"doubts": ["This is one patch of 1.5 nm² of one glass, whose sites differ from each other and from other patches'. It has a hollow about 5 Å deep. In r²SCAN+rVV10 its three water molecules gain 1.35, 1.05 and 0.44 eV in turn, so the last is too weakly bound to stay even in moist air, and the second would probably desorb in a hot, dry reactor."]}, "run_times": ["annealing of the layer with the learned potential PET-MAD and D3(BJ), 2 runs (181 to 197 atoms): 674 to 709 s each on 16 vCPUs (Intel Xeon).", "search for the precursor's poses on the layer with the learned potential PET-MAD and D3(BJ), 2 runs (186 to 202 atoms): 699 to 912 s each on 16 vCPUs (AMD EPYC).", "search for the precursor's reaction in the layer with the learned potential PET-MAD and D3(BJ), 4 runs (186 to 202 atoms): 2,363 to 3,529 s each on 16 vCPUs (AMD EPYC).", "r²SCAN+rVV10 relaxation of a molecule in the DFT code, with the learned potential PET-MAD choosing the steps, 2 runs (2 to 5 atoms): 15 to 19 s each on 8 vCPUs (AMD EPYC).", "r²SCAN+rVV10 single point of a molecule in the DFT code, with a search for lower electronic states, 2 runs (2 to 5 atoms): 16 to 35 s each on 8 vCPUs (AMD EPYC).", "r²SCAN+rVV10 relaxation, with the learned potential PET-MAD choosing the steps, 22 runs (181 to 202 atoms): 39 to 1,079 s each on 16 vCPUs (AMD EPYC, Intel Xeon).", "anneals by molecular dynamics, and relaxations with a learned potential, and not DFT, 7 runs (186 to 202 atoms): 136 to 196 s each on one shared H100.", "r²SCAN+rVV10 single point, with a search for lower electronic states, 14 runs (181 to 202 atoms): 140 to 640 s each on 16 vCPUs (AMD EPYC, Intel Xeon).", "r²SCAN+rVV10 held relaxation, with the learned potential PET-MAD choosing the steps, 3 runs (186 to 202 atoms): 132 to 205 s each on 16 vCPUs (AMD EPYC, Intel Xeon).", "r²SCAN+rVV10 search for a saddle in the DFT code, with the learned potential PET-MAD choosing the steps, 3 runs (186 to 202 atoms): 135 to 340 s each on 16 vCPUs (AMD EPYC, Intel Xeon).", "rev-vdW-DF2 single point, with a search for lower electronic states, 2 runs (181 to 197 atoms): 157 to 331 s each on 16 vCPUs (AMD EPYC, Intel Xeon).", "optB88-vdW single point, with a search for lower electronic states, 2 runs (181 to 197 atoms): 84 to 94 s each on 16 vCPUs (Intel Xeon).", "HSE06-D3(BJ) single point, with a search for lower electronic states, 2 runs (181 to 197 atoms): 23 to 24 s each on one H100.", "ωB97M-V single point, with a search for lower electronic states, 2 runs (181 to 197 atoms): 53 to 58 s each on one H100.", "rev-vdW-DF2 single point of a molecule in the DFT code, with a search for lower electronic states, 2 runs (2 to 5 atoms): 15 to 25 s each on 8 vCPUs (AMD EPYC).", "optB88-vdW single point of a molecule in the DFT code, with a search for lower electronic states, 2 runs (2 to 5 atoms): 11 to 25 s each on 8 vCPUs (AMD EPYC).", "HSE06-D3(BJ) single point of a molecule in the DFT code, with a search for lower electronic states, 2 runs (2 to 5 atoms): 14 to 31 s each on 8 vCPUs (AMD EPYC).", "ωB97M-V single point of a molecule in the DFT code, with a search for lower electronic states, 2 runs (2 to 5 atoms): 35 to 54 s each on 8 vCPUs (AMD EPYC).", "rev-vdW-DF2 single points on 5 structures in the DFT code, with a search for lower electronic states (202 atoms): 1,920 s on 16 vCPUs (Intel Xeon).", "optB88-vdW single points on 5 structures in the DFT code, with a search for lower electronic states (202 atoms): 491 s on 16 vCPUs (AMD EPYC).", "HSE06-D3(BJ) single points on 5 structures in the DFT code, with a search for lower electronic states (202 atoms): 130 s on one H100.", "ωB97M-V single points on 5 structures in the DFT code, with a search for lower electronic states (202 atoms): 306 s on one H100.", "r²SCAN+rVV10 force constants by finite differences in the DFT code, 4 runs (181 to 202 atoms): 505 to 955 s each on 16 vCPUs (AMD EPYC, Intel Xeon).", "r²SCAN+rVV10 force constants by finite differences in the DFT code (5 atoms): 127 s on 8 vCPUs (AMD EPYC).", "rev-vdW-DF2 single points on 6 structures in the DFT code, with a search for lower electronic states (186 atoms): 1,334 s on 16 vCPUs (Intel Xeon).", "optB88-vdW single points on 6 structures in the DFT code, with a search for lower electronic states (186 atoms): 562 s on 16 vCPUs (AMD EPYC).", "HSE06-D3(BJ) single points on 6 structures in the DFT code, with a search for lower electronic states (186 atoms): 146 s on one H100.", "ωB97M-V single points on 6 structures in the DFT code, with a search for lower electronic states (186 atoms): 389 s on one H100."]}